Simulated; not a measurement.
{"formula": "La3Pd4Ga4", "space_group": "Immm", "property": "relaxed structure and formation energy", "method": {"name": "r²SCAN", "program": "dft", "known_error": "On alloys and other crystals with few anions or none in our tests, it missed measured formation enthalpies by 0.05 eV per atom and volumes by 1.5% on average. Its competing phases and elements may have used any of our builds. Put on one zero, their energies agreed within 0.13 meV per atom in nine of ten, but about one magnetic run in fifty ended in another state."}, "notes": ["A learned potential took the relaxation's first steps, and DFT finished it. No distortion of lower symmetry was looked for, except any that an order of spins or orbitals brings, so the crystal may be unstable against one.", "The hull is built from a list of measured and predicted phases of these elements, in the same method. Most of those were relaxed by a learned potential and then loosely by DFT, which in a few left the potential's cell as it was.", "In our tests the cohesive energies of 22 transition metals missed by 0.4 eV per atom on average, and a compound carries its elements' errors in proportion.", "The states at the Fermi level are averaged over about 0.1 eV.", "A label such as La1 counts that element's sites, in the structure's order.", "The formation energy is relative to double hcp La, fcc Pd (ferromagnetic in r²SCAN, unlike the real metal; the moments lower that metal by about 10 meV per Pd atom) and α-Ga."], "caution": "Some of these results are doubtful; see the notes after them.", "structure": {"cell": {"a": 4.303, "b": 7.28, "c": 14.435}, "sites": [["La", "2a", 0, 0, 0], ["La", "4j", 0.5, 0, 0.3723], ["Pd", "4h", 0, 0.2041, 0.5], ["Pd", "4i", 0, 0, 0.2134], ["Ga", "8l", 0, 0.3087, 0.3261]], "relaxed_in": "r²SCAN", "before_relaxation": {"source": "a guess, made by putting other elements into another crystal's structure, and relaxing or resizing it with learned potentials", "space_group": "Immm", "cell": {"a": 4.302, "b": 7.232, "c": 14.503}, "sites": [["La", "2a", 0, 0, 0], ["La", "4j", 0.5, 0, 0.3713], ["Pd", "4h", 0, 0.2014, 0.5], ["Pd", "4i", 0, 0, 0.213], ["Ga", "8l", 0, 0.3087, 0.3262]]}}, "values": {"formation_energy_eV_per_atom": -0.882, "energy_above_hull_meV_per_atom": 0, "cohesive_energy_eV_per_atom": 4.48, "band_gap_eV": 0.0, "states_at_fermi_level_per_eV_per_atom": 0.49, "unenhanced_sommerfeld_coefficient_mJ_per_K2_per_mol_of_atoms": 1.16, "density_g_per_cm3": 8.24, "volume_Å3_per_atom": 20.55, "magnetic_order": "none", "dimensions_of_bonding": 3, "is_polar": false, "nearest_neighbours_Å": {"Pd–Ga": 2.62, "La–Pd": 3.04}, "neighbours": {"La1": "6 Pd (4 at 3.04 and 2 at 3.08 Å) [octahedron]", "La2": "6 Pd (2 at 3.14 and 4 at 3.20 Å), 6 Ga at 3.18 Å and 1 La at 3.69 Å", "Pd1": "2 Ga at 2.62 Å (146° apart), 1 Pd at 2.97 Å and 6 La (2 at 3.04 and 4 at 3.20 Å)", "Pd2": "6 Ga (4 at 2.63 and 2 at 2.77 Å) and 3 La (1 at 3.08 and 2 at 3.14 Å)", "Ga": "4 Pd (1 at 2.62, 2 at 2.63 and 1 at 2.77 Å), 3 Ga (1 at 2.78 and 2 at 3.19 Å) and 3 La at 3.18 Å"}, "lowest_mixture_of_other_formulas": [{"formula": "LaPdGa", "space_group": "Pnma", "share_of_atoms": 0.545, "formation_energy_eV_per_atom": -0.89, "structure_is_by_analogy": true}, {"formula": "LaPd2Ga2", "space_group": "P4/nmm", "share_of_atoms": 0.455, "formation_energy_eV_per_atom": -0.87, "structure_is_from": "the Materials Project"}], "energy_above_that_mixture_meV_per_atom": -1}, "notes_on_the_results": {"notes": ["In a separate calculation of its elastic constants at 0 K, a strain lowered the structure's energy, so it came out mechanically unstable. These values are for it undistorted.", "Learned potentials relaxed some other structures of this formula and put them higher, and DFT didn't calculate them, so one may still be lower.", "The relaxed crystal is itself among the listed phases, one built by analogy with a form of La₃Pd₄Al₄.", "No lower state came from starting with parallel or opposed spins."]}, "run_times": {"relaxation_and_ground_state": ["The learned potential PET-MAD, first guess at the structure, which DFT may not use (11 atoms): 17 s on 4 vCPUs (AMD EPYC).", "r²SCAN single point, 9 runs (11 atoms): from 13 s (135 k-points, light settings) to 31 s (135 k-points, spin-polarised, light settings) on 4 vCPUs (AMD EPYC), summing to 3.0 min.", "r²SCAN single point, 4 runs: from 11 s (11 atoms, 432 k-points) to 38 s (22 atoms, 120 k-points, spin-polarised, light settings) on 16 vCPUs (AMD EPYC), summing to 1.8 min.", "r²SCAN relaxation, 2 runs (11 atoms): 11 s (160 k-points, 5 steps) and 12 s (432 k-points, 4 steps) on 16 vCPUs (AMD EPYC).", "r²SCAN single point with band energies (11 atoms, 192 k-points, bands at 171 k-points): 22 s on 16 vCPUs (AMD EPYC).", "Together these used 54 vCPU-minutes."]}}